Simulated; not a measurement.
{"formula": "HfNbSn4", "space_group": "I4/mcm", "property": "optical response and colour of a metal", "method": {"name": "r²SCAN", "program": "dft", "known_error": "In our tests on 21 metals, its reflectance near 633 nm missed the measured one by 4 percentage points in the median, but by 19 to 28 in copper, TiN and AuAl₂, and in an earlier test by 38 in VN."}, "notes": ["The spectrum is that of independent particles, without local fields or spin–orbit coupling. The free electrons' damping isn't calculated, but taken as 0.1 eV. The transitions between bands are smeared by 0.1 eV, and their lifetimes, which would smooth peaks and dips, are left out.", "A reflectance is a flat surface's at normal incidence, and the colour is that of its mirror reflection in daylight. They and ε are means over polarisations. The film is free-standing and has that mean ε, and the sunlight is AM1.5G. The sphere is far smaller than the wavelength, and a value for a range is a mean over photon energy.", "The lowest plasmon is taken as the first energy at which ε₁ rises through zero with an ε₂ under 2, or under 5 if that zero is sharp. The strongest peak of energy loss can lie far higher. Over 8 eV ε₁ often grazes zero, so the plasmon can be many eV wide, and another zero could have counted. Its energy hasn't been tested against measurement.", "The remaining notes are on the crystal's structure and ground state.", "r²SCAN puts grey tin, the reference for Sn, about 0.1 eV per atom too far below white tin, the metal (against the real difference in Mehl et al., arXiv:2010.07168). So a metal's formation energy can be about 0.1 eV too high for each Sn atom, as our fit to measured intermetallics also finds, with a wide scatter. That changes its energy above the hull only where elemental Sn is a competing phase."], "values": {"unscreened_plasma_energy_of_free_electrons_eV": 3.58, "least_unscreened_plasma_energy_over_polarisations_eV": 3.01, "polarisation_of_plasmon_and_onset": "along c", "lowest_plasmon_eV": 15.7, "interband_onset_eV": null, "reflectance_percent": {"450 nm": 53, "550 nm": 53, "633 nm": 53, "650 nm": 54}, "permittivity_at_633_nm": {"ε1": 3.9, "ε2": 23}, "interband_ε2": {"0.5 eV": 39, "0.75 eV": 32, "1 eV": 36, "1.25 eV": 34, "1.5 eV": 29, "2 eV": 23, "3 eV": 18, "5 eV": 12}, "colour_CIELAB": {"L*": 78, "a*": 1, "b*": 1, "C*": 1}, "sunlight_absorbed_by_an_opaque_piece_percent": 43, "daylight_through_a_10_nm_film_percent": 20, "width_of_hyperbolic_range_eV": 0.0, "absorption_of_a_small_sphere_in_water_um2_per_um3": {"400 to 700 nm": 12, "700 to 1350 nm": 4.4}, "mean_interband_ε2_from_800_to_2500_nm": 33}, "structure": {"cell": {"a": 7.021, "c": 11.517}, "sites": [["Hf", "4c", 0, 0, 0], ["Nb", "4a", 0, 0, 0.25], ["Sn", "16l", 0.155, 0.655, 0.1359]], "relaxed_in": "r²SCAN", "starting_structure": "a calculated one from the Alexandria database"}, "ground_state": {"method": "r²SCAN", "program": "dft", "energy_above_hull_meV_per_atom": 61, "magnetic_order": "none"}, "notes_on_the_results": {"notes": ["The free electrons' plasma energy is 3.58 eV (3.0 across c and 4.5 along c). The plasmon is given for light polarised along c, where the crystal conducts best. That polarisation's ε₁ first rises through zero at 0.90 eV, but with an ε₂ of 30 that is too damped to count as a plasmon. The lowest zero that is sharp, or has little loss, is the plasmon at 15.70 eV.", "For light polarised along c, the ε₂ of the transitions between bands is already over 1 at 0.3 eV, the lowest energy that is looked at, so no onset is given. A clear window, in which it stays under 1 just above the plasmon, is looked for only where the plasmon lies under 5 eV.", "At 633 nm, by axis, ε is 7.0 + 21i across c and −2.4 + 27i along c. Depending on the polarisation, it reflects 50% across c and 60% along c, a contrast of 10 points.", "The absorption of a small sphere of it in water has no strong, clear peak between 0.5 and 5 eV, but rises to 42 μm² per μm³ by 5 eV. The sphere's plasmon needs ε₁ near −3.5 and a small ε₂.", "From 2.55 eV to 3.73 eV, ε₁ is negative for one polarisation and positive for another, and that is the widest of several such stretches. But to count as hyperbolic it has to be larger in size than ε₂ in both, and no such range is 0.05 eV wide. Within that stretch it comes nearest at 3.40 eV, where ε is 3.8 + 16i across c and −4.2 + 16i along c."]}, "run_times": {"this_property": ["r²SCAN single point with independent-particle optics (12 atoms, 6×6×6 k-mesh, 196 bands, k·p interpolation between the k-points): 2.7 min on 4 vCPUs (Intel Xeon)."]}}